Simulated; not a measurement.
{"formula": "Sr2Rh2CuGe3", "space_group": "Amm2", "property": "electric field gradients and quadrupole couplings", "method": {"name": "r²SCAN", "program": "dft", "known_error": "In our tests on 74 crystals, 83 quadrupole couplings of various elements lay typically 10% from the measured ones, and within 25% four times in five, though small ones can be far off."}, "notes": ["The gradients are for atoms at rest. Vzz is the tensor's principal value of largest size. A coupling is the size of eQVzz/h, for the isotope's tabulated quadrupole moment Q (Stone, IAEA, INDC(NDS)-0833, 2021). A site's number counts its element's sites in the structure's order."], "values": {"sites": {"Sr1": {"Vzz_1e21_V_per_m2": -0.8, "asymmetry": 0.06, "isotope": "87Sr", "quadrupole_coupling_size_MHz": 5.87, "highest_NQR_line_MHz": 0.978}, "Sr2": {"Vzz_1e21_V_per_m2": 4.16, "asymmetry": 0.51, "isotope": "87Sr", "quadrupole_coupling_size_MHz": 30.7, "highest_NQR_line_MHz": 5.01}, "Rh1": {"Vzz_1e21_V_per_m2": -0.47, "asymmetry": 0.34}, "Rh2": {"Vzz_1e21_V_per_m2": 0.74, "asymmetry": 0.55}, "Cu": {"Vzz_1e21_V_per_m2": 7.14, "asymmetry": 0.75, "Vzz_axis": "along b", "isotope": "63Cu", "quadrupole_coupling_size_MHz": 38.0, "highest_NQR_line_MHz": 20.7}, "Ge1": {"Vzz_1e21_V_per_m2": -2.18, "asymmetry": 0.23, "isotope": "73Ge", "quadrupole_coupling_size_MHz": 10.3, "highest_NQR_line_MHz": 1.71}, "Ge2": {"Vzz_1e21_V_per_m2": 2.72, "asymmetry": 0.16, "isotope": "73Ge", "quadrupole_coupling_size_MHz": 12.9, "highest_NQR_line_MHz": 2.14}, "Ge3": {"Vzz_1e21_V_per_m2": 12.9, "asymmetry": 0.11, "isotope": "73Ge", "quadrupole_coupling_size_MHz": 61.0, "highest_NQR_line_MHz": 10.2}}}, "structure": {"cell": {"a": 4.241, "b": 4.322, "c": 17.488}, "sites": [["Sr", "2a", 0, 0, 0], ["Sr", "2b", 0.5, 0, 0.206], ["Rh", "2a", 0, 0, 0.3513], ["Rh", "2b", 0.5, 0, 0.8528], ["Cu", "2a", 0, 0, 0.637], ["Ge", "2a", 0, 0, 0.7794], ["Ge", "2b", 0.5, 0, 0.4236], ["Ge", "2b", 0.5, 0, 0.5731]], "relaxed_in": "r²SCAN", "starting_structure": "a calculated one, made by putting other elements into a structure from the Materials Project or the Crystallography Open Database and relaxing it with the learned potential PET-OMat"}, "ground_state": {"method": "r²SCAN", "program": "dft", "energy_above_hull_meV_per_atom": 27, "magnetic_order": "none"}, "notes_on_the_results": {"notes": ["By Löwdin's projections, Cu's d orbitals hold 9.72 electrons, and dxy + dx²−y² − (dxz + dyz)/2 − dz² is −0.05, with z along the axis of Vzz. These counts move charge from anions to cations, so they compare only between sites with like neighbours, and to about 0.03 electron. A positive imbalance makes Vzz more positive, but uneven p orbitals, which aren't counted, often outweigh it.", "At Sr1, Sr2, Rh1, Rh2, Ge1, Ge2 and Ge3, a coarser mesh of k-points may change the gradient by up to a quarter, or by 0.04 × 10²¹ V/m² where it is small."]}, "run_times": {"this_property": ["r²SCAN single point with electric field gradients, 2 runs (8 atoms): 22 s (1,200 k-points) and 48 s (2,560 k-points) on 16 vCPUs (AMD EPYC).", "r²SCAN single point (8 atoms, 512 k-points): 60 s on 4 vCPUs (AMD EPYC).", "Together these used 23 vCPU-minutes."]}}